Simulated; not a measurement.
{"formula": "La2ScSi2", "space_group": "Immm", "property": "magnetic ordering temperature, exchange couplings and magnons", "method": {"name": "r²SCAN linear response, with a classical Monte Carlo", "program": "The DFT code and UppASD 6.0.2"}, "notes": ["The spins are turned slightly, with all the electrons free to relax, and the energy is mapped on E = −Σ J e·e over pairs of unit vectors, so a positive J favours parallel spins.", "The response is on a k-mesh of 432 points, with 112 empty bands and a smearing of 0.1 eV.", "The model leaves out anisotropy, which can hold a collinear order against a small gain.", "The Curie–Weiss temperature is much rougher than an ordering temperature, and can have the wrong sign where couplings compete.", "A coupling's neighbours are the number of such pairs that an atom of its first site has, on average.", "The remaining notes are on the crystal's structure and ground state.", "r²SCAN can give a metal moments that are too large, or that the real one lacks, and can choose the wrong order."], "caution": "Some of these results are doubtful; see the notes after them.", "values": {"neel_temperature_K": null, "mean_field_temperature_K": null, "curie_weiss_temperature_K": -54, "model_keeps_the_order": false, "magnon_bandwidth_meV": null, "mean_spins_with_what_they_induce_μB": {"Sc": 1.12}, "chief_couplings": [{"pair": "Sc–Sc", "distance_Å": 4.31, "neighbours": 2, "spins": "parallel", "J_meV": 2.3}, {"pair": "Sc–Sc", "distance_Å": 6.14, "neighbours": 2, "spins": "opposed", "J_meV": -10.9}, {"pair": "Sc–Sc", "distance_Å": 6.14, "neighbours": 8, "spins": "half opposed", "J_meV": 2.2}, {"pair": "Sc–Sc", "distance_Å": 7.51, "neighbours": 4, "spins": "opposed", "J_meV": -3.6}]}, "structure": {"cell": {"a": 4.315, "b": 6.142, "c": 9.728}, "sites": [["La", "4i", 0, 0, 0.2952], ["Sc", "2b", 0, 0.5, 0.5], ["Si", "4g", 0, 0.2931, 0]], "relaxed_in": "r²SCAN", "starting_structure": "a calculated one from the Alexandria database"}, "ground_state": {"method": "r²SCAN", "program": "dft", "energy_above_hull_meV_per_atom": 29, "magnetic_order": "antiferromagnetic"}, "notes_on_the_results": {"notes": ["With all its spins parallel, the crystal lies 67 meV per spin above this order in r²SCAN, which is far more than in the model. So its spins don't follow the model, and none of these values can be relied on.", "In this calculation it is a metal. The moment on La (0.13 μB) counts as induced, and not as a spin.", "All of one atom's couplings add up to: Sc +51.1 meV. In such a sum each counts as positive where it favours this order. The model fades them out between 7 and 14 Å, and each sum is of the faded ones, though the chief couplings are given whole. Pairs that the crystal's symmetry relates have different couplings in this order, which no Heisenberg model on a rigid lattice would give. The couplings are therefore averaged for all but the magnons, and then add up to: Sc +41.9 meV. In the model, parallel spins lie 28 meV per spin above this order, with the structure held.", "Cooled in UppASD, the model ends in a spiral or canted state, 0.53 meV per spin below this order. That gain is 2.5% of the cooled state's energy. In that state the Sc–Sc pairs at 6.14 Å that are opposed in this order have a mean cosine of −0.18, and the Sc–Sc pairs at 6.14 Å that are parallel in this order have a mean cosine of +0.12.", "In a classical Monte Carlo (UppASD) the cooled state orders at 98 K, against 166 K in mean field. Since that state isn't the collinear order that was calculated, neither of its temperatures is given as a value. Couplings from small turns may not hold so far from the calculated order, so they suggest only that turning some spins would lower it. Moments this small change their size as they turn, which the model leaves out, so the temperatures may be wrong by a factor of two or more.", "The remaining notes are on the crystal's structure and ground state.", "Another structure of this formula, one from the Materials Project in space group P4/mbm, lies 13 meV per atom below the crystal.", "In its magnetic order, a distortion shifts atoms by up to 0.01 Å, which is averaged out in the structure that is given."]}, "run_times": {"this_property": ["r²SCAN single point (10 atoms, 64 k-points, spin-polarised, light settings): 18 s on 4 vCPUs (Intel Xeon).", "r²SCAN single point with exchange couplings (10 atoms, 432 k-points, spin-polarised): 34 min on 16 vCPUs (Intel Xeon).", "UppASD, classical Heisenberg Monte Carlo temperature scan with the model's ground state and spin waves (2 spins and 84 couplings per cell, supercells of some thousands of spins): 45 s on 16 vCPUs (AMD EPYC).", "Together these used 9.3 vCPU-hours."]}}